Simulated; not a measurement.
{"property": "formation energy and charge levels of a defect in a 2D semiconductor or insulator", "host": "monolayer WSe₂ (2H) under 4% biaxial tension", "formula": "WSe2", "defect": "an interstitial of Ni inside the layer", "symbol": "Ni_i", "series": ["Interstitials in monolayer WSe₂ under 4% biaxial tension, with what is put in changing", "Ni_i in monolayer WSe₂, with the biaxial strain changing"], "method": "Plane-wave PAW DFT in our DFT code, on a free-standing monolayer that repeats only in its plane, with no symmetry and no vibrations. r²SCAN+rVV10 made 95 rough relaxations in a cell of 48 sites at one k-point, from different sites, remade bonds, random moves and net spins, and from the lowest neutral shapes among 120 relaxations in a learned potential. The search had no starts from the learned potential PET-MAD. In 3,051 other cases its starts gave a neutral form over 0.1 eV (4% of a typical gap) below the other first starts' in 1.0%, and such a form of another defect in 2.4%. That test covered only neutral states. r²SCAN+rVV10 relaxed the lowest few at each charge in the main cell of 108 sites at Γ, and HSE06, which has no dispersion here, relaxed the lowest few of those, and each charge's shape at the next. r²SCAN+rVV10 also tried HSE06's lowest. rev-vdW-DF2 relaxed only r²SCAN+rVV10's lowest, or failing that HSE06's. Each of these three functionals has its own lattice, which is strained and held. Forces were brought under 0.025 eV/Å. The charges from −2 to +2 were tried. The screened hybrid is a single point on HSE06's structure. It is r²SCAN with a share of exact exchange that follows the sheet's calculated screening, from 6% at short range to 100% at long range. Spin–orbit coupling is only in the values that name it, which are single points with any moment along the normal. Each listed charge's lowest state in the main cell was tested by our DFT code's search for lower electronic states. A charged cell is corrected to a lone defect by our own form of the dielectric-slab correction (after Komsa and others, Phys. Rev. X 4, 031044), with r²SCAN+rVV10's static polarisabilities and the far atoms' potentials.", "lab_check_and_known_error": "This kind missed its lab check for levels, sites and ionisation energies, and passed it for the type of doping. The levels were measured by tunnelling in Mo and W dichalcogenides on substrates, while these sheets are free, and are themselves uncertain by 0.1 to 0.35 eV. With spin–orbit shifts added, HSE06's one-electron levels missed 21 measured depths by 0.30 eV on average (14% of the gap, against a mark of 10%), mostly by being shallower, and ordered 87% of clearly different pairs rightly. Its charge transition levels missed 12 by 0.29 eV (15%), the screened hybrid's by 0.27 (14%), and both ordered only 55% rightly. HSE06 had the measured type of doping in 24 of 26 cases, and the site, shape or spin in 10 of 14, some of them measured on thicker crystals, and two hosts' ionisation energies missed by 3% on average. Before doubtful measurements were set aside those were 25 of 29, 10 of 15 and, for three hosts, 6%. No formation energy was checked against a measurement. In r²SCAN+rVV10, and mostly in Mo and W dichalcogenides, a cell about twice as large moved formation energies and levels by 0.02 eV on average (under 1% of the mean energy or gap), though a shallow carrier's can move by 0.2. In that functional VASP repeated 49 formation energies to 0.02 eV on average (0.7% of their mean size), and 99 levels to under 0.01 eV (0.3% of the gap). In 59 cases from across this kind, a search with three times the starts found an HSE06 state that was over 0.1 eV lower (4% of a typical gap) at 10 of 195 charges, by up to 0.85 eV, though at none in a Mo or W dichalcogenide.", "definitions": "A defect counts as named while its guests stay near their sites and no other atom leaves its own by most of a bond. Other defects of the same atoms, such as swaps, weren't searched in full. Charge transition levels are thermodynamic, between the lowest shapes and spins found at each charge, and include the weakly screened energy of charging a sheet in vacuum. Of the band gaps, only the screened hybrid's and G₀W₀'s have that energy too, so a level just beyond another method's edge (a negative depth) can be inside a free sheet's gap. The screened hybrid's depths can be a few tenths of an eV too large, as its gap is mostly wider than G₀W₀'s and lacks spin–orbit coupling. A substrate or a dielectric would narrow the gap, and make donors and acceptors shallower. A carrier spreads over the cell if its mean weight on the outer half of the atoms is over 60% of that on all. A charge that is only such a carrier isn't counted, and a method that doesn't hold a charge has no value for its levels. A defect that is positive at mid-gap acts as a donor, and one that is negative as an acceptor, while a neutral one may still be a deep trap. There two charges are given where a level lies within 0.1 eV, and a neutral defect's spread carrier counts as given up. The screening length is 2π times the in-plane polarisability. One-electron levels are Kohn–Sham eigenvalues above that method's valence band, aligned by the far atoms with no charge correction. They're among the ten bands on either side of the last filled one, less those that spread over the cell. Without spin or spin–orbit coupling each holds two electrons. HSE06's solid reservoirs have r²SCAN+rVV10's cells, which are scaled to its own minimum unless they hold layers, chains or molecules. In a limit that is rich in one of the host's elements, the monolayer sets the other's, and no further compound is considered. A method in which the monolayer is unstable against its elements has no such limits. Heights count from the bent sheet, and nearest atoms are in Å from the defect's middle, with z along the normal. Moments are Hirshfeld's. A small v is a vacancy.", "notes": ["The functionals differ over magnetic metals, and HSE06 suits them least, so formation energies from metallic Ni are less sure, though the levels don't rest on that. In HSE06, r²SCAN+rVV10 and rev-vdW-DF2 that metal has 0.9, 0.7 and 0.6 μB, and a cohesion of 3.4, 4.8 and 4.9 eV an atom.", "In r²SCAN+rVV10 the level to the charge +2 lies well inside the valence band, and isn't listed.", "At the charge -1, r²SCAN+rVV10 didn't hold a further electron at the defect.", "At the charge -2, r²SCAN+rVV10 didn't hold a further electron at the defect.", "In the screened hybrid the charge +1 is stable over less than 0.15 eV, which is within the method's error."], "host_values": {"lattice_constants_Å": {"HSE06": [3.419], "r²SCAN+rVV10": [3.431], "rev-vdW-DF2": [3.437]}, "bonds_in_HSE06_Å": {"W–Se": [2.55]}, "band_gap_eV": {"HSE06": 1.49, "screened hybrid": 1.95, "r²SCAN+rVV10": 1.12, "rev-vdW-DF2": 1.09, "r²SCAN+rVV10 with spin–orbit coupling": 0.96}, "valence_band_from_the_vacuum_eV": {"HSE06": -5.59, "screened hybrid": -5.85, "r²SCAN+rVV10": -5.4, "rev-vdW-DF2": -5.42, "r²SCAN+rVV10 with spin–orbit coupling": -5.26}, "static_screening_length_in_r²SCAN+rVV10_Å": 47.7, "formation_energy_eV_per_formula_unit": {"HSE06": -1.8, "r²SCAN+rVV10": -1.48, "rev-vdW-DF2": -1.35}}, "formation_energy_when_neutral_eV": {"from fcc Ni": {"HSE06": 1.39, "r²SCAN+rVV10": 1.41, "rev-vdW-DF2": 1.36}}, "energy_released_as_the_free_neutral_atom_joins_the_sheet_eV": {"HSE06": 1.98, "r²SCAN+rVV10": 3.44, "rev-vdW-DF2": 3.52}, "charge_with_the_Fermi_level_at_mid_gap": {"HSE06": "0", "screened hybrid": "0", "r²SCAN+rVV10": "0", "rev-vdW-DF2": "0"}, "charges_stable_within_the_gap": {"HSE06": [0], "screened hybrid": [1, 0]}, "charge_transition_levels": [{"transition": "(+1/0)", "from_the_vacuum_eV": {"HSE06": -5.85, "screened hybrid": -5.84}, "above_the_valence_band_eV": {"HSE06": -0.26, "screened hybrid": 0.0}, "below_the_conduction_band_eV": {"HSE06": 1.74, "screened hybrid": 1.95}}], "agreement_of_the_methods": "HSE06, r²SCAN+rVV10 and rev-vdW-DF2 agree on the sign of the formation energy from the elements, and span 0.05 eV, or 4% of the largest. HSE06, screened hybrid, r²SCAN+rVV10 and rev-vdW-DF2 agree on its charge at mid-gap. From the vacuum, the 2 functionals' (+1/0) levels span 0.01 eV, or 1% of HSE06's gap.", "states": [{"charge": 1, "method": "HSE06", "net_spin_μB": 1, "structure": "One Ni lies 0.79 Å from the sheet's middle plane, in a hollow, with 3 Se at 2.31 Å and 3 W at 2.36 Å.", "largest_moments_μB": ["W 0.18", "W 0.18", "W 0.18", "Ni -0.09"], "Bader_charges_e": ["Ni -0.10"], "one_electron_levels_in_the_gap_eV": {"HSE06": ["0.20: down, empty, 64% on W, 32% on Se"]}, "charge_correction_eV": 0.68, "nearest_atoms": ["Ni 0.00 0.00 -0.90", "Se 1.85 1.07 -1.79", "Se 0.00 -2.14 -1.79", "Se -1.85 1.07 -1.79", "W 0.00 2.23 -0.14", "W 1.93 -1.12 -0.13", "W -1.93 -1.12 -0.13", "Se 1.70 0.98 1.42", "Se 0.00 -1.96 1.42", "Se -1.70 0.98 1.42"]}, {"charge": 0, "method": "HSE06", "net_spin_μB": 0, "structure": "One Ni lies 0.88 Å from the sheet's middle plane, in a hollow, with 3 Se at 2.31 Å and 3 W at 2.35 Å.", "Bader_charges_e": ["Ni -0.13"], "one_electron_levels_in_the_gap_eV": {"HSE06": [], "r²SCAN+rVV10 with spin–orbit coupling": []}, "nearest_atoms": ["Ni 0.00 0.00 -0.99", "Se 1.87 1.08 -1.81", "Se 0.00 -2.16 -1.81", "Se -1.87 1.08 -1.81", "W 1.90 -1.10 -0.15", "W 0.00 2.19 -0.15", "W -1.90 -1.10 -0.15", "Se 1.70 0.98 1.42", "Se 0.00 -1.96 1.42", "Se -1.70 0.98 1.42"]}], "lowest_neutral_shapes_of_the_search": [{"method": "r²SCAN+rVV10, roughly, in the small cell", "above_the_lowest_eV": 0.0, "net_spin_μB": 0, "structure": "One Ni lies 0.85 Å from the sheet's middle plane, in a hollow, with 3 Se at 2.31 Å and 3 W at 2.34 Å."}, {"method": "r²SCAN+rVV10, roughly, in the small cell", "above_the_lowest_eV": 1.09, "net_spin_μB": 2, "structure": "One Ni lies 0.64 Å from the sheet's middle plane, in a hollow, with 4 Se at 2.32 (×3) and 2.91 Å and 3 W at 2.37 Å."}, {"method": "r²SCAN+rVV10, roughly, in the small cell", "above_the_lowest_eV": 1.33, "net_spin_μB": 0, "structure": "One W lies in the sheet's middle plane, in a hollow, with 1 Ni at 2.42 Å, 6 Se at 2.51 (×2), 2.61 (×2) and 2.71 (×2) Å and 3 W at 2.58 (×2) and 3.84 Å. One Ni lies 1.21 Å sideways from a site of W, with 4 Se at 2.27 (×2) and 2.42 (×2) Å and 3 W at 2.42, 2.64 and 2.66 Å. From it, that site's other neighbours are 2 Se at 3.78 Å. Of the host's atoms, these have drawn together: W–W from 3.43 to 3.06 Å."}, {"method": "r²SCAN+rVV10, roughly, in the small cell", "above_the_lowest_eV": 1.7, "net_spin_μB": 2, "structure": "One W lies 0.20 Å from the sheet's middle plane, in a hollow, with 1 Ni at 2.36 Å, 6 Se at 2.54 (×2), 2.59 (×2), 2.74 and 2.76 Å and 2 W at 2.58 Å. One Ni lies 0.64 Å along the normal and 0.60 Å sideways from a site of W, with 4 Se at 2.26, 2.31, 2.53 and 2.58 Å and 3 W at 2.36, 2.99 and 3.02 Å. From it, that site's other neighbours are 2 Se at 3.58 and 3.61 Å."}], "run_times": ["r²SCAN+rVV10 single point in our DFT code (48 atoms): 34 s on 4 vCPUs (Intel Xeon).", "r²SCAN+rVV10 rough relaxations of the search, up to eight in turn, in our DFT code, 19 runs (49 atoms): 135 to 2,078 s each on 4 vCPUs (AMD EPYC 9755).", "relaxations with a learned potential, and not DFT (49 atoms): 4 s on one shared H100.", "r²SCAN+rVV10 single point in our DFT code, 3 runs (108 to 109 atoms): 75 to 84 s each on 16 vCPUs (AMD EPYC 9755, Intel Xeon, Intel Xeon 6975P-C).", "r²SCAN+rVV10 relaxation in our DFT code, 8 runs (109 atoms): 144 to 498 s each on 16 vCPUs (AMD EPYC 9755).", "HSE06 single point in our DFT code (108 atoms): 291 s on 16 vCPUs (AMD EPYC 9755).", "HSE06 relaxation in our DFT code, 2 runs (109 atoms): 14 to 22 s each on one H100.", "HSE06 search for a lower electronic state in our DFT code, 2 runs (109 atoms): 67 to 77 s each on one H100.", "screened hybrid single point in our DFT code (108 atoms): 25 s on one H100.", "screened hybrid single point with a search for a lower electronic state in our DFT code, 2 runs (109 atoms): 49 to 163 s each on one H100.", "rev-vdW-DF2 single point in our DFT code (108 atoms): 64 s on 16 vCPUs (Intel Xeon).", "rev-vdW-DF2 relaxation with a search for a lower electronic state in our DFT code, 2 runs (109 atoms): 197 to 503 s each on 16 vCPUs (AMD EPYC 9755).", "r²SCAN+rVV10 search for a lower electronic state in our DFT code (109 atoms): 963 s on 16 vCPUs (AMD EPYC 9755).", "r²SCAN+rVV10 spin–orbit single point in our DFT code (108 atoms): 15 s on one H100.", "r²SCAN+rVV10 spin–orbit single point with a search for a lower electronic state in our DFT code (109 atoms): 23 s on one H100."]}